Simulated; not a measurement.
{"formula": "PdBrCl3", "space_group": "P1", "property": "refractive index and optical absorption", "method": {"name": "r²SCAN+rVV10 by independent particles, moved to HSE06's gap, without excitons, local fields, phonons or spin–orbit coupling", "program": "dft", "known_error": "In our tests on 54 crystals with direct gaps over 1.2 eV, it missed the refractive index measured below the gap by 3% on average, while Abbe numbers were about a quarter too high, and absorption near the edge was often only half the measured."}, "notes": ["The onsets share the error of HSE06's gap. We have no test on such crystals, and in our tests on nine compounds of Pd, Pt or Ir without moments, none an oxide, fluoride or chloride, HSE06 missed the measured gap by 0.3 eV on average, either way.", "Coordinates of k are in the reciprocal axes of the conventional cell."], "caution": "Some of these results are doubtful; see the notes after them.", "structure": {"cell": {"a": 5.771, "b": 6.297, "c": 7.175, "alpha": 82.17, "beta": 78.81, "gamma": 78.49}, "sites": [["Pd", "1a", 0, 0, 0], ["Pd", "1a", 0.0986, 0.4902, 0.7538], ["Br", "1a", 0.1283, 0.1434, 0.264], ["Br", "1a", 0.7614, 0.3625, 0.423], ["Cl", "1a", 0.2396, 0.6789, 0.0825], ["Cl", "1a", 0.3068, 0.136, 0.7634], ["Cl", "1a", 0.4195, 0.6277, 0.5751], ["Cl", "1a", 0.6827, 0.8995, 0.2102], ["Cl", "1a", 0.7688, 0.3457, 0.9239], ["Cl", "1a", 0.884, 0.8418, 0.7564]], "relaxed_in": "r²SCAN+rVV10", "starting_structure": "a calculated one from the Alexandria database"}, "values": {"refractive_index_at_long_wavelengths": 2.59, "electronic_permittivity": 6.73, "refractive_index_at_589_nm": 3.42, "refractive_index_at_589_nm_by_polarisation": {"at 44° from c": 2.74, "at 40° from a": 3.36, "at 41° from b": 4.05}, "birefringence_at_long_wavelengths": 0.685, "birefringence_at_589_nm": 1.308, "abbe_number": null, "onset_of_direct_absorption_at_1_per_μm_eV": 1.58, "onset_above_band_gap_eV": 0.08, "onset_of_direct_absorption_at_10_per_μm_eV": 1.72, "direct_absorption_at_589_nm_per_μm": 15, "efficiency_of_an_ideal_solar_cell_0.5_μm_thick_by_direct_absorption_percent": 27.2}, "ground_state": {"method": "r²SCAN+rVV10", "program": "dft", "energy_above_hull_meV_per_atom": 47, "magnetic_order": "none"}, "notes_on_the_results": {"notes": ["Every transition is moved up by 0.94 eV, which makes the least direct gap 1.55 eV, as in HSE06. The band gap in HSE06 is 1.50 eV, and without phonons nothing is absorbed between the two.", "The transition across r²SCAN+rVV10's least direct gap, at the zone-boundary point k = (0.5, 0.5, 0.5), is weak: its Kane energy 2|p|²/m is 0.03 eV, as a mean over polarisations. No transition at that point up to 3.0 eV higher has a mean Kane energy of 1 eV.", "Some polarisation reaches 1 per μm at 1.55 eV, and at 1.66 eV all of them do, a spread of 0.11 eV. The first polarisation lies at 43° from c and the last at 49° from b, 80° apart.", "Up to 9 eV, the mean ε₂, smoothed by 0.1 eV, has peaks of 1.8 at 1.7 eV, 6.1 at 2.4 eV, 7.6 at 4.2 eV and 1.8 at 8.4 eV.", "Light of 589 nm lies above the direct gap, so the index there is the real part of a complex one, which we haven't tested and which can change fast with the wavelength. The mean index doesn't rise from 656 nm to 486, where it is 3.06 and 2.78, so it has no Abbe number.", "Sunlight (AM1.5G) offers 29.1 mA/cm² above the band gap of 1.50 eV, of which a film 500 nm thick on a mirror, with no reflection at its front, absorbs 24.8 by direct transitions. With only the radiative loss of a perfect absorber with that gap, a film's efficiency would be 27.2%. That is as uncertain as the absorption near the edge.", "The shift exceeds the gap that it corrects, so the strength of the absorption near the edge is uncertain. Local fields would lower the index and the absorption most for light polarised perpendicular to its layers. In our tests on four layered semiconductors, that index less the one within the layers was 0.2 to 0.6 too high, so a large birefringence may be half the real one, and a small one many times too small or of the wrong sign.", "The remaining notes are on the crystal's structure and ground state.", "In our tests on compounds of Rh, Ir, Pd, Pt or Au with oxygen or a halogen, so narrow a gap in r²SCAN+rVV10 was typically 45 to 65% narrower than HSE06's, which may itself be too wide."]}, "run_times": {"this_property": ["HSE06 single point with band energies (10 atoms, 75 k-points, bands at 8 k-points): 80 s on 16 vCPUs (Intel Xeon).", "r²SCAN+rVV10 single point with independent-particle optics (10 atoms, 144 k-points, 36-point k-mesh for the optics, 102 bands, k·p interpolation between the k-points): 35 s on 16 vCPUs (Intel Xeon).", "r²SCAN+rVV10 single point with independent-particle optics (10 atoms, 144 k-points, 1 k-point for the optics, 26 empty bands): 29 s on 16 vCPUs (Intel Xeon).", "Together these used 38 vCPU-minutes."]}}